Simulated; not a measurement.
{"formula": "SrCoO3", "space_group": "Pna2_1", "property": "phonon spectrum", "method": {"name": "harmonic phonons by finite displacements in r²SCAN+U", "program": "The DFT code for the forces and phonopy 4.13 for the interpolation, with our own scripts for the force constants and sums", "known_error": "In our tests of r²SCAN on magnetic insulators, mostly with a U, the highest optical frequency at Γ, without any longitudinal shift, was typically 1% from the measured one and at worst 35% (17 crystals), and the entropy, which lacks the spins' part, up to 22% too low (4)."}, "notes": ["The force constants are from frozen waves at 8 distinct wavevectors, on a superlattice that is at least 9 Å across.", "Its magnetic state has less symmetry than its space group, as has any distortion that comes with it, which can split modes, and where it makes two kinds of one named point, the softer is listed.", "The LO–TO splitting is from Born charges and ε∞ found by perturbation theory with PBEsol+U, on the crystal as relaxed in PBEsol+U, with a U of 3.32 eV on Co, so the longitudinal modes and the highest frequency are less sure than the rest.", "The optical frequencies at Γ are without the shift of the longitudinal modes.", "The sums over the modes are given whether or not the crystal survives to each temperature, and leave out anharmonicity, thermal expansion and the spins' part.", "An instability between the calculated wavevectors could be missed, as could a weak one to a uniform strain.", "The Debye temperature is that of a Debye spectrum with the same mean frequency, and can lie far from the usual one, which rests on the sound waves.", "Wavevectors q are in the reciprocal axes of the conventional cell.", "The remaining notes are on the crystal's structure and ground state.", "In our tests on oxides, the gap in r²SCAN with a U missed measured ones by 0.5 eV on average, and was about as often too wide as too narrow.", "r²SCAN+U can choose the wrong magnetic order, or give one to a crystal that really has none.", "With a U, an order of the d orbitals can distort a crystal far more than it really does."], "caution": "Some of these results are doubtful; see the notes after them.", "values": {"has_imaginary_modes": false, "highest_frequency_cm-1": 692, "optical_frequencies_at_gamma_cm-1": [82, 85, 85, 98, 102, 103, 104, 117, 129, 140, 143, 152, 154, 154, 163, 166, 185, 189, 190, 228, 249, 304, 305, 306, 317, 339, 344, 349, 365, 408, 412, 424, 431, 436, 441, 455, 456, 468, 474, 484, 489, 498, 502, 528, 534, 536, 564, 568, 571, 597, 624, 630, 641, 662, 668, 670, 674], "highest_longitudinal_frequency_at_gamma_cm-1": 687, "frequencies_at_zone_boundary_cm-1": {"q = (0, 1/2, 0)": [45, 45, 52, 52, 92, 92, 103, 104, 108, 108, 120, 120, 132, 132, 146, 146, 159, 159, 176, 176, 226, 226, 240, 240, 305, 305, 311, 311, 342, 342, 357, 357, 410, 410, 429, 429, 439, 439, 455, 455, 471, 471, 486, 486, 500, 500, 531, 531, 549, 549, 570, 570, 627, 627, 657, 658, 664, 664, 674, 674], "q = (0, 0, 1/2)": [60, 60, 82, 82, 92, 92, 99, 99, 121, 121, 128, 128, 150, 150, 151, 151, 157, 157, 184, 184, 202, 202, 250, 250, 312, 312, 314, 314, 350, 350, 360, 360, 416, 416, 420, 420, 442, 442, 464, 464, 468, 468, 485, 485, 495, 495, 534, 534, 539, 539, 574, 574, 617, 617, 647, 647, 659, 659, 685, 685], "q = (0, 1/2, 1/2)": [63, 63, 80, 80, 89, 89, 91, 91, 121, 121, 126, 126, 154, 154, 158, 158, 168, 168, 182, 182, 193, 193, 249, 249, 310, 310, 315, 315, 346, 346, 367, 367, 412, 412, 424, 424, 442, 442, 461, 461, 471, 471, 484, 484, 496, 496, 529, 529, 547, 547, 583, 583, 605, 605, 637, 637, 659, 659, 692, 692], "q = (1/2, 1/2, 0)": [74, 74, 88, 88, 106, 106, 109, 109, 134, 134, 145, 145, 165, 165, 166, 166, 178, 178, 179, 179, 216, 216, 217, 217, 313, 313, 315, 315, 407, 407, 408, 408, 416, 416, 420, 420, 444, 444, 450, 450, 469, 470, 470, 471, 562, 562, 566, 566, 572, 573, 575, 575, 614, 614, 620, 620, 651, 651, 654, 654], "q = (1/2, 0, 0)": [75, 75, 99, 99, 105, 105, 110, 110, 123, 123, 144, 145, 162, 163, 167, 167, 171, 171, 188, 188, 205, 205, 229, 230, 310, 310, 317, 317, 405, 405, 409, 409, 415, 415, 420, 420, 438, 438, 456, 456, 468, 469, 472, 472, 560, 560, 567, 567, 573, 573, 585, 585, 607, 607, 618, 618, 631, 631, 674, 674], "q = (1/2, 1/2, 1/2)": [80, 80, 81, 81, 117, 117, 120, 120, 142, 142, 145, 145, 169, 169, 171, 171, 189, 189, 191, 191, 229, 229, 232, 232, 310, 310, 311, 311, 401, 401, 401, 401, 424, 424, 428, 428, 441, 441, 448, 448, 477, 477, 479, 479, 557, 557, 559, 559, 587, 587, 595, 595, 613, 613, 614, 614, 623, 623, 631, 631], "q = (1/2, 0, 1/2)": [82, 82, 82, 82, 120, 120, 120, 120, 139, 139, 139, 139, 174, 174, 175, 175, 187, 187, 187, 187, 230, 230, 230, 230, 311, 311, 311, 311, 402, 402, 402, 402, 425, 425, 425, 425, 444, 444, 444, 444, 477, 477, 478, 478, 560, 560, 560, 560, 587, 587, 587, 587, 613, 613, 613, 613, 630, 630, 630, 630]}, "dispersion_cm-1": {"(ζ, 0, 0)": {"ζ = 0": [0, 0, 0, 82, 85, 85, 98, 103, 104, 117, 121, 129, 140, 143, 152, 154, 154, 163, 166, 185, 189, 191, 228, 249, 304, 305, 306, 317, 339, 344, 349, 365, 412, 416, 424, 431, 436, 441, 455, 456, 468, 476, 489, 498, 502, 528, 534, 536, 563, 568, 571, 595, 610, 624, 636, 641, 666, 668, 670, 674], "ζ = 1/4*": [17, 36, 77, 81, 82, 94, 96, 110, 120, 133, 144, 147, 152, 154, 157, 159, 164, 176, 186, 196, 218, 226, 235, 239, 264, 274, 307, 317, 378, 381, 384, 400, 416, 417, 422, 424, 440, 451, 453, 453, 465, 466, 471, 478, 536, 542, 545, 547, 569, 583, 585, 598, 603, 609, 627, 637, 646, 650, 670, 672], "ζ = 1/2": [75, 75, 99, 99, 105, 105, 110, 110, 123, 123, 144, 145, 162, 163, 167, 167, 171, 171, 188, 188, 205, 205, 229, 230, 310, 310, 317, 317, 405, 405, 409, 409, 415, 415, 420, 420, 438, 438, 456, 456, 468, 469, 472, 472, 560, 560, 567, 567, 573, 573, 585, 585, 607, 607, 618, 618, 631, 631, 674, 674]}, "(0, ζ, 0)": {"ζ = 0": [0, 0, 0, 85, 85, 87, 98, 102, 103, 104, 117, 131, 140, 143, 152, 154, 163, 166, 168, 185, 190, 228, 237, 250, 304, 305, 306, 317, 339, 344, 349, 365, 408, 412, 426, 431, 436, 441, 455, 456, 468, 475, 484, 489, 498, 503, 528, 535, 536, 564, 568, 571, 624, 630, 641, 658, 662, 668, 672, 674], "ζ = 1/4*": [22, 27, 49, 68, 74, 98, 100, 102, 104, 110, 120, 129, 136, 141, 145, 150, 156, 162, 170, 182, 209, 231, 236, 247, 304, 306, 307, 315, 340, 343, 351, 363, 409, 412, 427, 430, 437, 440, 455, 456, 468, 474, 484, 488, 498, 502, 529, 534, 540, 559, 568, 571, 625, 629, 646, 661, 663, 667, 670, 675], "ζ = 1/2": [45, 45, 52, 52, 92, 92, 103, 104, 108, 108, 120, 120, 132, 132, 146, 146, 159, 159, 176, 176, 226, 226, 240, 240, 305, 305, 311, 311, 342, 342, 357, 357, 410, 410, 429, 429, 439, 439, 455, 455, 471, 471, 486, 486, 500, 500, 531, 531, 549, 549, 570, 570, 627, 627, 657, 658, 664, 664, 674, 674]}, "(0, 0, ζ)": {"ζ = 0": [0, 0, 0, 82, 85, 85, 98, 102, 103, 105, 117, 129, 140, 143, 152, 154, 163, 166, 185, 189, 190, 220, 230, 249, 304, 305, 306, 317, 339, 344, 349, 365, 408, 413, 424, 431, 437, 441, 455, 456, 468, 474, 484, 491, 498, 502, 528, 534, 537, 564, 568, 571, 597, 630, 641, 662, 668, 670, 674, 687], "ζ = 1/4*": [31, 47, 70, 86, 88, 92, 96, 105, 110, 111, 126, 132, 135, 142, 148, 153, 161, 162, 185, 187, 190, 219, 237, 252, 308, 309, 310, 317, 348, 349, 352, 359, 412, 415, 421, 427, 439, 441, 460, 460, 467, 472, 484, 489, 496, 499, 533, 535, 538, 546, 569, 573, 600, 638, 654, 658, 660, 663, 664, 691], "ζ = 1/2": [60, 60, 82, 82, 92, 92, 99, 99, 121, 121, 128, 128, 150, 150, 151, 151, 157, 157, 184, 184, 202, 202, 250, 250, 312, 312, 314, 314, 350, 350, 360, 360, 416, 416, 420, 420, 442, 442, 464, 464, 468, 468, 485, 485, 495, 495, 534, 534, 539, 539, 574, 574, 617, 617, 647, 647, 659, 659, 685, 685]}}, "density_of_states": {"bin_width_cm-1": 40, "percent_of_modes": [0, 4, 9, 11, 9, 5, 4, 3, 2, 5, 9, 11, 2, 6, 6, 6, 6, 0]}, "mean_frequency_cm-1": 353, "mean_frequency_by_element_cm-1": {"Sr": 123, "Co": 353, "O": 429}, "debye_temperature_of_the_mean_frequency_K": 677, "widest_gap_cm-1": 0, "zero_point_energy_meV_per_atom": 65.6, "vibrational_free_energy_meV_per_atom": {"50 K": 65, "100 K": 64, "200 K": 54, "298 K": 37, "600 K": -52, "1000 K": -225}, "vibrational_entropy_J_per_K_mol_atoms": {"50 K": 1.6, "100 K": 5.4, "200 K": 13.3, "298 K": 20.2, "600 K": 35.2, "1000 K": 47.3}, "isochoric_heat_capacity_J_per_K_mol_atoms": {"50 K": 3.4, "100 K": 8.0, "200 K": 15.1, "298 K": 19.1, "600 K": 23.2, "1000 K": 24.3}, "isochoric_specific_heat_at_298_K_J_per_g_K": 0.491, "mean_on_site_force_constant_N_per_m": {"Sr": 90, "Co": 551, "O": 199}, "rms_displacement_along_one_axis_at_298_K_Å": null, "rms_displacement_along_one_axis_at_0_K_Å": null, "rms_displacement_by_axis_at_298_K_Å": null}, "structure": {"cell": {"a": 4.849, "b": 9.239, "c": 5.43}, "sites": [["Sr", "4a", 0.2473, 0.085, 0], ["Co", "4a", 0.098, 0.7496, 0.0015], ["O", "4a", 0.1399, 0.3273, 0.2744], ["O", "4a", 0.1477, 0.0957, 0.5021], ["O", "4a", 0.159, 0.3273, 0.7287]], "relaxed_in": "r²SCAN+U (U = 2.3 eV on Co)", "starting_structure": "a guess, made by putting other elements into another crystal's structure, and relaxing or resizing it with learned potentials"}, "ground_state": {"method": "r²SCAN+U", "program": "dft", "energy_above_hull_meV_per_atom": 1, "magnetic_order": "antiferromagnetic", "kind_of_order_is_decided_in_this_method": false}, "notes_on_the_results": {"notes": ["No mode is imaginary at the wavevectors that were calculated. Between them the interpolation dips to 30i cm⁻¹ in a few modes, which is probably its own error. Calculated directly at q = (1/6, 0, 0), where it gave 30i, the lowest mode is 26 cm⁻¹.", "The zone's boundary is listed only where a wave doubles the cell. The softest mode there has 45% of its kinetic energy on Sr, 29% on Co and 25% on O, and moves the atoms mostly along a.", "The spectrum has no gap wider than 6 cm⁻¹.", "The displacements are unsettled and may be far off, and the sums at 50 to 200 K are less sure than the rest, since they rest on the longest waves, which the interpolation makes too soft.", "The forces are those of its calculated antiferromagnetic order at 0 K.", "Its d or f orbitals are ordered, and how its modes split depends on which of their states the search found.", "The dispersion's lines are in the reciprocal axes of the conventional cell, and run from Γ up to the wave that doubles the primitive cell. A point with * is interpolated, which is least sure for the lowest branches, and can make a real mode imaginary. At ζ = 0 the longitudinal modes have their shift for that direction. On a superlattice under 10 Å across, a low mode with * can be off by half or more, as one was in our test of HfVGe. The moments make some equivalent directions unlike. Each line is only one of those, and its indices don't say which. Here the interpolation may well make the lowest modes too soft.", "The remaining notes are on the crystal's structure and ground state.", "The crystal's structure is within 0.1 Å of space group Pnma.", "The crystal's relaxation began in space group Pnma with 20 atoms in the primitive cell, and didn't keep that symmetry.", "The pattern of the opposed spins is in doubt, since the order that was lowest in rougher runs seems to lack a change of structure by which the ground state gained."]}, "run_times": {"this_property": ["r²SCAN+U single point, 272 runs (spin-polarised): from 91 s (40 atoms, 64 k-points) to 8.0 min (80 atoms, 32 k-points) on 16 vCPUs, summing to 18 h.", "r²SCAN+U single point, 31 runs (240 atoms, 10 k-points, spin-polarised): 10 to 14 min each on 32 vCPUs (AMD EPYC), summing to 6.3 h.", "PBEsol+U single point, 3 runs (spin-polarised): from 23 s to 32 s (both of those: 40 atoms, 24 k-points) on 16 vCPUs (AMD EPYC), summing to 83 s.", "PBEsol+U search for the lowest filling of the orbitals (40 atoms, 9 k-points, spin-polarised, light settings): 15 min on 4 vCPUs (AMD EPYC).", "PBEsol+U relaxation, unconverged (40 atoms, 24 k-points, spin-polarised, 30 steps): 7.6 min on 16 vCPUs (AMD EPYC).", "PBEsol+U relaxation, 2 runs (40 atoms, spin-polarised, 2 steps): 51 s (24 k-points) and 1.7 min (96 k-points) on 16 vCPUs (AMD EPYC).", "PBEsol+U single point with band energies, 2 runs (20 atoms, 150 k-points, spin-polarised): 42 s (bands at 45 k-points) and 81 s (bands at 145 k-points) on 16 vCPUs (AMD EPYC).", "PBEsol+U DFPT permittivity and Born charges with their ground state (20 atoms, 100 k-points, 400-point k-mesh for the field's response in a reduced basis, spin-polarised): 10 min on 32 vCPUs (AMD EPYC).", "phonopy, phonon spectrum and thermal properties from given force constants (20 atoms): 5 s on 4 vCPUs (AMD EPYC).", "phonopy, phonon density of states from given force constants (20 atoms): 3 s on 4 vCPUs (AMD EPYC).", "phonopy, phonon dispersion from given force constants (20 atoms): 2 s on 4 vCPUs (AMD EPYC).", "Together these used 500 vCPU-hours."]}}